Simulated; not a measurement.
{"formula": "MnPS3", "space_group": "C2/m", "property": "relaxed structure and ground state", "method": {"name": "r²SCAN+rVV10", "program": "dft", "in_general": "The crystal is relaxed with density functional theory in a plane-wave PAW code, using r²SCAN+rVV10, with spin. That is r²SCAN, a meta-GGA functional, with the nonlocal rVV10 term for dispersion forces. DFT starts from a learned potential's guess (PET-MAD or PET-OMat) where that lies near the starting structure, and from the starting structure too where the guess goes far. A few collinear magnetic orders are tried wherever a moment survives, and the relaxation keeps the starting symmetry unless such an order lowers it. All this is at 0 K, for perfectly ordered crystals, without zero-point energy, spin–orbit coupling or a Hubbard U."}, "structure": {"cell": {"a": 6.03, "b": 10.45, "c": 6.781, "beta": 107.02}, "sites": [["Mn", "4g", 0, 0.1673, 0], ["P", "4i", 0.4438, 0, 0.8305], ["S", "4i", 0.2558, 0, 0.248], ["S", "8j", 0.2449, 0.3373, 0.2497]], "relaxed_in": "r²SCAN+rVV10", "starting_structure": "a calculated one from the Materials Project", "before_relaxation": {"space_group": "C2/m", "cell": {"a": 6.076, "b": 10.515, "c": 7.053, "beta": 106.48}, "sites": [["Mn", "4g", 0, 0.1668, 0], ["P", "4i", 0.4462, 0, 0.8378], ["S", "4i", 0.2564, 0, 0.2391], ["S", "8j", 0.2405, 0.3387, 0.2391]]}}, "values": {"volume_Å3_per_atom": 20.43, "density_g_per_cm3": 2.96, "formation_energy_eV_per_atom": -0.671, "cohesive_energy_eV_per_atom": 3.92, "band_gap_eV": 1.88, "least_direct_gap_eV": 1.95, "magnetic_order": "antiferromagnetic", "net_spin_moment_μB_per_formula_unit": 0.0, "largest_atomic_spin_moment_μB": 4.33}, "notes_on_the_results": {"notes": ["Relaxed MnPS₃: space group C2/m, 10 atoms in the primitive cell, 20.43 Å³ per atom, 2.96 g/cm³", "Neighbours: Mn has 6 S at 2.60 Å [MnS₆ octahedron, angles 85 to 96°]. P has 3 S at 2.03 Å and 1 P at 2.20 Å. S1 has 1 P at 2.03 Å and 2 Mn at 2.60 Å. S2 has 1 P at 2.03 Å and 2 Mn at 2.60 Å. The shortest Mn–Mn distance is 3.47 Å.", "The strongest bonds, judged by their lengths, form layers, and the shortest contact between those is P–S at 3.78 Å.", "Formation energy: −0.671 eV per atom, from antiferromagnetic δ-Mn (space group Im-3m, lower in r²SCAN+rVV10 than its usual form), black P (space group Cmce; measured enthalpies usually start from red P or else from white P, which lies higher) and orthorhombic S₈ (space group Fddd).", "Magnetism: antiferromagnetic, with no net moment. Spins are opposed in all of the Mn–Mn pairs at 3.47 Å and in all at 3.50 Å. The spins form alternating (010) layers, 1.7 to 3.5 Å apart. The moments within atomic spheres, whose radii are about 0.4 of each atom's shortest bond and so grow with it, are Mn ±4.33 μB.", "This is the lowest state found from 12 collinear starts. On the structure relaxed from parallel spins, rougher runs with fewer k-points give the states these energies in meV per Mn, by the share of Mn–Mn pairs that are opposed: this order (all at 3.49 Å, all at 3.51 Å and half at 6.79 Å), −58; half at 3.49 Å, none at 3.51 Å and 1/4 at 6.79 Å, −36; half at 3.49 Å, none at 3.51 Å and 3/4 at 6.79 Å, −35; none at 3.49 Å, all at 3.51 Å and none at 6.79 Å, −35; parallel, 0. With each relaxed and with the full k-points, this state lies 59 meV per Mn below parallel spins. The list leaves out further states, from −35 up.", "Band gap (r²SCAN+rVV10): 1.88 eV, indirect, from a point near k = (0.4, 1, −0.31) to a point near k = (0.65, 0, −0.39). The least direct gap is 1.95 eV, at a point near k = (0.34, 1, −0.34). Here k is in the reciprocal axes of the conventional cell."]}, "run_times": {"this_calculation": ["r²SCAN+rVV10 single point, 3 runs (10 atoms, spin-polarised): from 9 s to 14 s (both of those: 4×4×4 k-mesh, light settings) on 4 vCPUs, summing to 37 s.", "r²SCAN+rVV10 single point, 11 runs (spin-polarised): from 5 s to 12 s (both of those: 20 atoms, 32 k-points, light settings) on 16 vCPUs, summing to 87 s.", "r²SCAN+rVV10 relaxation, 5 runs (10 atoms, spin-polarised): from 8 s (180 k-points, 2 steps) to 16 s (80 k-points, 9 steps) on 16 vCPUs (AMD EPYC), summing to 60 s.", "r²SCAN+rVV10 single point with band energies, 3 runs (10 atoms, 180 k-points, spin-polarised): from 10 s (bands at 20 k-points) to 23 s (bands at 119 k-points) on 16 vCPUs, summing to 47 s.", "Together these used 54 vCPU-minutes."]}}